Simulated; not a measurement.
{"formula": "HgCd2S3", "space_group": "Cmc2_1", "property": "point defect", "of": {"defect": "In on Cd's site"}, "method": {"name": "HSE06 supercell at one k-point, with the atoms held where r²SCAN+rVV10 left them after a search in PBEsol, and corrected for its size", "program": "VASP 6.6.1, with our DFT code for the band gap and the permittivities, and pydefect 0.10.1 for the correction"}, "notes": ["Charges from +1 to −1 were calculated, in a supercell of 48 atoms whose images lie 9.9 Å apart. There, at one mean-value k-point, away from Γ, VASP relaxed eleven defect structures with PBEsol, and then, with r²SCAN+rVV10, the best at each charge that the defect held. A relaxation stops, often at its first step in the second functional, once it is predicted to gain under 4 meV more in the first or 8 meV in the second, and that gain is counted. One that runs out of steps may have up to 50 meV left. The size correction (after Kumagai and Oba) uses a static permittivity of 11.0 to 12.2 by axis.", "Only the nearest neighbours are listed, so longer bonds may be left out.", "A shallow level's depth isn't the hybrid's own, since the model takes its mass and permittivity from the study in r²SCAN.", "The remaining notes are on the crystal's structure and ground state.", "Without spin–orbit coupling, a narrow gap in r²SCAN+rVV10 of a compound of Sb, Te, Hg or Tl can be too wide as well as too narrow."], "caution": "Some of these results are doubtful; see the notes after them.", "structure": {"cell": {"a": 12.447, "b": 7.189, "c": 6.767}, "sites": [["Hg", "4a", 0, 0.1678, 0], ["Cd", "8b", 0.1669, 0.3331, 0.4997], ["S", "4a", 0, 0.1683, 0.6216], ["S", "8b", 0.1679, 0.3351, 0.125]], "relaxed_in": "r²SCAN+rVV10", "starting_structure": "a calculated one from the Alexandria database"}, "values": {"host_band_gap_eV": 1.61, "stable_charges": [1, 0], "transition_levels": [{"charges": "+1/0", "above_valence_band_eV": 1.6, "below_conduction_band_eV": 0.01, "kind": "shallow donor"}]}, "ground_state": {"method": "r²SCAN+rVV10", "program": "our DFT code", "energy_above_hull_meV_per_atom": 17, "magnetic_order": "none"}, "notes_on_the_results": {"notes": ["VASP then ran HSE06 on two of the defect's structures and on the perfect cell, with the atoms held. Those are the states that were stable in r²SCAN or might become so, and the hybrid hasn't tested any other charge. The valence-band top is the perfect cell's highest level, moved by r²SCAN's step from its k-point to the true top, and the gap of 1.6 eV is HSE06's by our DFT code. These values leave out spin–orbit coupling, which narrows the ground state's gap by 0.02 eV.", "As the Fermi level rises through the gap, the defect's charge goes from +1 to 0. (+1/0) is shallow: no deeper state of its electron was found, and a hydrogen-like model with a calculated band mass of 0.13 free-electron masses binds it by roughly 0.014 eV. No negative state was found to be stable in the gap.", "Counting from the valence-band top, the study from r²SCAN+rVV10's energies, in the same gap, has (+1/0) shallow, about 0.014 eV from the conduction-band bottom by a hydrogen-like model.", "At a charge of +1, it has 4 S at 2.46 Å, where Cd had 4 S at 2.53 Å.", "In HSE06 some of the charge is in a band at a charge of 0, so that state is left out.", "At a charge of −1 the extra electrons spread widely from each of the search's usual starting structures that settled in PBEsol, whose conduction band lies too low. So four distorted starting structures were relaxed again at a k-point where that band lies 0.90 eV higher. The lowest structure that kept those electrons localised was relaxed in r²SCAN+rVV10 at the usual k-point, and kept them there too.", "These further numbers aren't settled. A state at a charge of 0 isn't counted, since some of the charge is in a band. If it is counted, then by HSE06's own states, at +1 and 0, (+1/0) lies 0.70 eV inside the conduction band. The energy of so spread an electron depends on the cell. At its one k-point, the perfect crystal's lowest empty level lies 1.01 eV above the conduction-band bottom, and the electron gains up to 0.11 eV by exchange with itself."], "on_the_method": {"known_error": "Twenty donors' levels were 0.13 eV from measured ones on average, but the eight deeper than 0.1 eV were 0.3 off and the worst 1.2."}}, "run_times": {"this_property": ["Our DFT code, r²SCAN single point, 2 runs (12 atoms): 9 s (36 k-points) and 24 s (128 k-points) on 4 vCPUs (AMD EPYC).", "Our DFT code, r²SCAN single point with band energies, 2 runs (12 atoms, 36 k-points): 11 s (bands at 4 k-points) and 29 s (bands at 55 k-points) on 4 vCPUs (AMD EPYC).", "Our DFT code, HSE06 single point (12 atoms, 64 k-points): 2.5 min on 16 vCPUs (Intel Xeon).", "Our DFT code, r²SCAN single point with band energies (12 atoms, 64 k-points, bands at 4 k-points): 25 s on 4 vCPUs (Intel Xeon).", "Our DFT code, r²SCAN DFPT Γ-point phonons, permittivity and Born charges with their ground state (12 atoms, 96 k-points, 336-point k-mesh for the density and further k-points of its own for the field's response): 4.8 min on 16 vCPUs (Intel Xeon).", "pydefect, finite-size charge corrections, 12 runs: 2 to 3 s each on 4 vCPUs, summing to 27 s.", "Its runs, timed or not, include those on the perfect crystal, and the semilocal search for the defect's structures."]}}